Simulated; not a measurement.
{"formula": "PuCl3", "space_group": "P6_3/m", "property": "orbital make-up of the electronic states", "method": {"name": "r²SCAN+U (U = 1 eV on Pu), with Löwdin's projections of the states", "program": "dft", "known_error": "We haven't tested it with a U on an f shell, and without a U another choice of orbitals often changes a share by 10 to 60% of itself, and typically moves a centre by 0.1 eV, or by 0.3 for an early metal's d and 0.7 for a metal's p."}, "notes": ["The DFT code projects the states on free atoms' orbitals, made orthogonal by Löwdin's method, and our own script averages over energy, so counts and shares are approximate.", "A shell's centre is the mean energy of the middle 80% of its filled states, over all its element's atoms, and its marks are the means around their 10% and 90% points. Its count includes its share of the bonds, so a formally empty shell has one too.", "Energies are from the valence-band top, and states are counted down to −12 eV, or −17 for Pu 6d and Cl 3p. A shell may have gaps between its marks, so its centre is a mean and needn't be a level. Weight in a distant band can pull a mark far out, and the centre too.", "The U lowers the filled states of the shell that it acts on and raises the empty ones, so these figures depend on its size.", "In reality the 5f states of Pu are much changed by spin–orbit coupling and by correlation, which are left out, so their figures are only a rough guide.", "The shares of the highest filled and the lowest empty state are means over any states that are degenerate with them. Those within 0.3 eV can differ, since a flatter band nearby can outweigh that state.", "The rest of the states lies in shells that aren't named, such as most elements' outer s, or in no orbital, as between the atoms. Most metals' empty p shells aren't projected on, so their neighbours' counts and shares take in part of that weight.", "The d shell of Pu is wide enough to take in part of the neighbours' states, so its weight in the filled states can be too high.", "The remaining notes are on the crystal's structure and ground state.", "r²SCAN+U can choose the wrong magnetic order, or give one to a crystal that really has none."], "caution": "The crystal's structure or ground state is in some doubt; see the notes after the results.", "values": {"filled_shells": {"Pu 6d": {"electrons_per_atom": 1.8, "centre_eV": null, "lower_mark_eV": null, "upper_mark_eV": -2.2}, "Pu 5f": {"electrons_per_atom": 5.2, "centre_eV": -0.89, "lower_mark_eV": -2.3, "upper_mark_eV": -0.2}, "Cl 3p": {"electrons_per_atom": 5.3, "centre_eV": -2.82, "lower_mark_eV": -4.3, "upper_mark_eV": -1.6}}, "shares_within_0.3_eV_of_the_valence_band_top_percent": {"Pu 5f": 86, "Cl 3p": 12, "Pu 6d": 2, "the rest": 1}, "shares_within_0.3_eV_of_the_conduction_band_bottom_percent": {"Pu 5f": 94, "Cl 3p": 3, "Pu 6d": 2, "the rest": 1}, "shares_of_the_highest_filled_state_percent": {"Pu 5f": 80, "Cl 3p": 16, "Pu 6d": 2, "the rest": 1}, "shares_of_the_lowest_empty_state_percent": {"Pu 5f": 97, "Cl 3p": 1, "Pu 6d": 1}, "other_spins_edge_below_the_valence_band_top_eV": 1.28, "other_spins_edge_above_the_conduction_band_bottom_eV": 1.67, "top_and_bottom_have_opposite_spins": false}, "structure": {"cell": {"a": 7.423, "c": 4.292}, "sites": [["Pu", "2c", "1/3", "2/3", 0.25], ["Cl", "6h", 0.3894, 0.0853, 0.25]], "relaxed_in": "r²SCAN+U (U = 1 eV on Pu)", "starting_structure": "a measured one from the Crystallography Open Database"}, "ground_state": {"method": "r²SCAN+U", "program": "dft", "energy_above_hull_meV_per_atom": 0, "magnetic_order": "ferromagnetic"}, "notes_on_the_results": {"notes": ["Part of Pu 6d lies far down, among the s bands, which pull its lower mark down to −14.9 eV, and can pull its centre too, which comes out at −6.03 eV, so neither is given as a value.", "The remaining notes are on the crystal's structure and ground state.", "The ground state's moments on plutonium are the spins alone, without the orbital moments that spin–orbit coupling brings. The real moments on plutonium, and their order, may be quite different, or they may vanish.", "An order of the f orbitals strains the crystal by up to 0.6% and shifts atoms by up to 0.03 Å, which is averaged out in the structure that is given.", "The electrons with a U may settle in several states, and this is the lowest that a search found in this cell."]}, "run_times": {"this_property": ["r²SCAN+U single point with density of states (8 atoms, 96 k-points, 1,053-point k-mesh for the density of states, spin-polarised): 27 s on 16 vCPUs (AMD EPYC)."]}}